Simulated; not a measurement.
{"formula": "Sr5PbS6", "space_group": "C2/m", "property": "Bader charges", "method": {"name": "r²SCAN+rVV10, with Bader's analysis of the density", "program": "our DFT code", "known_error": "In our tests on over 100 crystals, our DFT code's and VASP's mean charges of an element differed by 0.01 e in the median, and by about 0.3 e at most, in perchlorates, where our DFT code's match a calculation with all the electrons."}, "notes": ["A Bader charge is not an oxidation state: in a salt it's usually smaller, and in an alloy it also counts how the atoms share the space.", "Our own script averages the atoms' charges, and gives any maximum of the density on a bond between two like atoms of a non-metal or metalloid to those atoms.", "The values leave out spin–orbit coupling.", "The remaining notes are on the crystal's structure and ground state.", "The gap in r²SCAN+rVV10 is typically 20 to 30% too narrow, by our tests."], "structure": {"cell": {"a": 7.358, "b": 12.744, "c": 7.356, "beta": 109.47}, "sites": [["Sr", "2a", 0, 0, 0], ["Sr", "4g", 0, 0.3347, 0], ["Sr", "4h", 0, 0.167, 0.5], ["Pb", "2d", 0, 0.5, 0.5], ["S", "4i", 0.2487, 0, 0.7505], ["S", "8j", 0.249, 0.1673, 0.2491]], "relaxed_in": "r²SCAN+rVV10", "starting_structure": "a calculated one from the Alexandria database"}, "values": {"mean_charges_e": {"Sr": 1.52, "Pb": 1.04, "S": -1.44}, "mean_basin_volumes_Å3": {"Sr": 18.8, "Pb": 25.2, "S": 34.3}}, "ground_state": {"method": "r²SCAN+rVV10", "program": "our DFT code", "energy_above_hull_meV_per_atom": 6, "magnetic_order": "none"}, "run_times": {"this_property": ["Our DFT code, r²SCAN+rVV10 single point with Bader charges (12 atoms, 5×5×5 k-mesh): 7 s on 16 vCPUs (AMD EPYC)."]}}